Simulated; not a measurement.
{"formula": "In2TeSe2", "space_group": "I4_1md", "property": "point defect", "of": {"defect": "Sn on In's site"}, "method": {"name": "r²SCAN+rVV10 supercell at one k-point, searched from several starting structures in PBEsol, corrected for its size, and set against HSE06's band edges", "program": "VASP 6.6.1, with our DFT code for the band edges and the permittivity, and pydefect 0.10.1 for the correction", "known_error": "Twenty donors' levels were 0.15 eV from measured ones on average, but the seven deeper than 0.1 eV were 0.4 off and the worst 1.4; formation energies were 0.5 eV off for Schottky and Frenkel pairs, nearly all in halides, and a like calculation of neutral oxygen vacancies was 0.8 eV off."}, "notes": ["Charges from +1 to −1 were calculated, in a supercell of 50 atoms whose images lie 11.4 Å apart. There, at one mean-value k-point, away from Γ, VASP relaxed twelve defect structures with PBEsol, and then, with r²SCAN+rVV10, the best at each charge that the defect held. A relaxation stops, often at its first step in the second functional, once it is predicted to gain under 4 meV more in the first or 8 meV in the second, and that gain is counted. One that runs out of steps may have up to 50 meV left. The size correction (after Kumagai and Oba) uses a static permittivity of 7.5 to 9.4 by axis.", "Only the nearest neighbours are listed, so longer bonds may be left out.", "The remaining notes are on the crystal's structure and ground state.", "The gap in r²SCAN+rVV10 is typically 20 to 30% too narrow, by our tests.", "With spin–orbit coupling a gap in r²SCAN+rVV10 is usually too narrow, so it needn't be nearer the real one than the gap without."], "values": {"host_band_gap_eV": 2.2, "stable_charges": [1, -1], "further_charges_may_be_stable": true, "transition_levels": [{"charges": "+1/-1", "above_valence_band_eV": 1.3, "below_conduction_band_eV": 0.9}], "formation_energy_with_fermi_level_at_valence_band_top_eV": {"+1": -0.48, "0": 0.88, "-1": 2.13}, "formation_energy_with_fermi_level_in_mid_gap_eV": 0.62, "growth_for_these_energies": {"favours_the_defect": "most", "chemical_potentials_from_elements_at_0_K_eV": {"Sn": -0.57, "In": -1.03}, "in_equilibrium_with": ["the phases into which the crystal would decompose, in its place", "solid In₂Te₃ from our own calculations", "solid In₂Te₅ from the Materials Project", "solid Sn₃Te₄ from Alexandria"]}}, "structure": {"cell": {"a": 7.698, "c": 11.441}, "sites": [["In", "8b", 0, 0.2301, 0], ["Te", "4a", 0, 0, 0.5944], ["Se", "8b", 0, 0.2458, 0.2265]], "relaxed_in": "r²SCAN+rVV10", "starting_structure": "a calculated one, made by putting other elements into a structure from the Materials Project or the Crystallography Open Database and relaxing it with the learned potential PET-OMat"}, "ground_state": {"method": "r²SCAN+rVV10", "program": "our DFT code", "energy_above_hull_meV_per_atom": 9, "magnetic_order": "none"}, "notes_on_the_results": {"notes": ["Aligned by the mean electrostatic potential, HSE06's valence-band top lies 0.25 eV below r²SCAN+rVV10's, and its conduction-band bottom 0.20 eV above r²SCAN+rVV10's, whose gap is 1.76 eV with the supercell's settings. These values leave out spin–orbit coupling, which narrows the ground state's gap by 0.16 eV. Unless it is said below, a deep level stays put while those edges move, so its depth changes by that edge's shift.", "The level (+1/−1) takes more than one electron at once, but there the charge 0 lies 0.05 eV higher, so near that a negative U isn't shown.", "At a charge of +1, it has 3 Se at 2.54 to 2.59 Å and 1 Te at 2.72 Å, where In had 3 Se at 2.59 to 2.65 Å and 1 Te at 2.74 Å. At a charge of −1, it has 3 Se at 2.74 Å, where In had 3 Se at 2.59 to 2.65 Å and 1 Te at 2.74 Å (of which 1 Te is now 3.71 Å away), and lies 0.3 Å off the site, and one Te atom has moved 1.2 Å away from the defect's site.", "These energies put the crystal 9 meV per atom above its competing phases of other formulas, which is within the functional's error, so it is taken as level with them, which narrows the chemical potentials' range or fixes them.", "At a charge of −1 the defect can capture a hole from the valence-band top, which frees 1.26 eV. Its luminescence isn't settled, since with the atoms held the charge of 0 didn't stay on the defect, so these numbers are only for information. The atoms then move, by 16.1 amu^½ Å in mass-weighted distance, and give 0.76 eV to phonons, so the emission peaks at 0.49 eV. Of that relaxation, 0.07 eV is the correction for the cell's size, mostly for the ions' polarisation beyond it. The motion and its forces are only those within the cell. By the forces that set off that motion, the phonons' mean energy is 8 meV, and so the Huang–Rhys factor is 97. That makes the band 0.18 eV wide at half its height in the cold, and 0.47 eV at 300 K. The two states' parabolas cross 0.08 eV up, which is the classical barrier to capture without light. Any error in HSE06's gap passes into these energies. This capture is at the level (0/−1), 1.26 eV above the valence-band top and 0.95 eV below the conduction-band bottom. That isn't among the levels above, since the state at a charge of 0 misses being stable by 0.05 eV where it comes nearest. In that state, with one unpaired electron and 77% of the atoms' spin on one Te, one Sn and one Se, it has 3 Se at 2.71 Å and 1 Te at 2.98 Å, where In had 3 Se at 2.59 to 2.65 Å and 1 Te at 2.74 Å.", "With the Fermi level less than 0.48 eV above the valence-band top, or less than 0.07 eV below the conduction-band bottom, its energy is below zero, so it would form until it had pushed the Fermi level back."]}, "run_times": {"this_property": ["Our DFT code, r²SCAN single point, 2 runs (10 atoms): 5 s (3×3×3 k-mesh) and 22 s (5×5×5 k-mesh) on 4 vCPUs.", "Our DFT code, r²SCAN single point with band energies (10 atoms, 3×3×3 k-mesh, bands at 42 k-points): 10 s on 16 vCPUs (Intel Xeon).", "Our DFT code, r²SCAN single point with band energies, 2 runs (10 atoms): 6 s (3×3×3 k-mesh, bands at 3 k-points) and 13 s (75 k-points, bands at 4 k-points) on 4 vCPUs.", "Our DFT code, HSE06 single point with band energies (10 atoms, 3×3×3 k-mesh, bands at 1 k-point): 40 s on 16 vCPUs (Intel Xeon).", "Our DFT code, r²SCAN DFPT Γ-point phonons, permittivity and Born charges with their ground state (10 atoms, 75 k-points, further k-points of its own for the field's response): 46 s on 16 vCPUs (AMD EPYC).", "pydefect, finite-size charge corrections, 12 runs: 2 to 3 s each on 4 vCPUs, summing to 27 s.", "Its runs, timed or not, include those on the perfect crystal, and any on an element, but not those behind its hull of competing phases."]}}